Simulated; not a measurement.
{"formula": "NaPu4O12", "space_group": "P-1", "property": "electric field gradients and quadrupole couplings", "method": {"name": "r²SCAN+U (U = 1 eV on Pu)", "program": "dft", "known_error": "In our tests on 74 crystals, none a known magnet or with a U, 83 quadrupole couplings lay typically 10% from the measured ones, but small ones can be far off, and in four salts with nearly degenerate d orbitals Fe's Mössbauer splittings were mostly 1.6 to 3 times too large."}, "notes": ["The gradients are for atoms at rest. Vzz is the tensor's principal value of largest size. A coupling is the size of eQVzz/h, for the isotope's tabulated quadrupole moment Q (Stone, IAEA, INDC(NDS)-0833, 2021). A site's number counts its element's sites in the structure's order.", "Spin–orbit coupling is left out, which can move the gradients at and beside Pu. In our tests it moved some heavy elements' by next to nothing, and Bi's in Bi₂Se₃ by over half.", "The gradients are those of the magnetic state, whose order, uneven filling of the orbitals or slight distortion can give a site a gradient or an asymmetry that the structure's symmetry forbids. Where it makes a site's atoms differ, the largest is given. An NQR line leaves out the hyperfine field of that order, which would split it.", "The remaining notes are on the crystal's structure and ground state.", "With spin–orbit coupling a gap in r²SCAN+U is usually too narrow, so it needn't be nearer the real one than the gap without.", "r²SCAN+U can choose the wrong magnetic order, or give one to a crystal that really has none.", "With a U, an order of the f orbitals can distort a crystal far more than it really does."], "caution": "Some of these results are doubtful; see the notes after them.", "structure": {"cell": {"a": 6.801, "b": 7.15, "c": 7.22, "alpha": 110.08, "beta": 108, "gamma": 108.05}, "sites": [["Na", "1a", 0, 0, 0], ["Pu", "1b", 0, 0, 0.5], ["Pu", "1c", 0, 0.5, 0], ["Pu", "1d", 0.5, 0, 0], ["Pu", "1h", 0.5, 0.5, 0.5], ["O", "2i", 0.0788, 0.829, 0.3058], ["O", "2i", 0.1641, 0.4109, 0.186], ["O", "2i", 0.2112, 0.9684, 0.7927], ["O", "2i", 0.2703, 0.6685, 0.0053], ["O", "2i", 0.3043, 0.3321, 0.5737], ["O", "2i", 0.4574, 0.1702, 0.2432]], "relaxed_in": "r²SCAN+U (U = 1 eV on Pu)", "starting_structure": "a calculated one from the Alexandria database"}, "values": {"sites": {"Na": {"Vzz_1e21_V_per_m2": 1.29, "asymmetry": 0.91, "Vzz_axis": "at 83° to its shortest bond (to O)", "isotope": "23Na", "quadrupole_coupling_size_MHz": 3.24, "highest_NQR_line_MHz": 1.83}, "Pu1": {"Vzz_1e21_V_per_m2": null}, "Pu2": {"Vzz_1e21_V_per_m2": null}, "Pu3": {"Vzz_1e21_V_per_m2": null}, "Pu4": {"Vzz_1e21_V_per_m2": null}, "O1": {"Vzz_1e21_V_per_m2": 5.34, "asymmetry": 0.14, "isotope": "17O", "quadrupole_coupling_size_MHz": 3.31, "highest_NQR_line_MHz": 0.989}, "O2": {"Vzz_1e21_V_per_m2": 6.66, "asymmetry": 0.71, "isotope": "17O", "quadrupole_coupling_size_MHz": 4.12, "highest_NQR_line_MHz": 1.14}, "O3": {"Vzz_1e21_V_per_m2": -5.93, "asymmetry": 0.89, "isotope": "17O", "quadrupole_coupling_size_MHz": 3.67, "highest_NQR_line_MHz": 0.989}, "O4": {"Vzz_1e21_V_per_m2": 6.59, "asymmetry": 0.49, "isotope": "17O", "quadrupole_coupling_size_MHz": 4.08, "highest_NQR_line_MHz": 1.17}, "O5": {"Vzz_1e21_V_per_m2": 4.77, "asymmetry": 0.17, "isotope": "17O", "quadrupole_coupling_size_MHz": 2.95, "highest_NQR_line_MHz": 0.88}, "O6": {"Vzz_1e21_V_per_m2": 5.44, "asymmetry": 0.73, "isotope": "17O", "quadrupole_coupling_size_MHz": 3.37, "highest_NQR_line_MHz": 0.931}}}, "ground_state": {"method": "r²SCAN+U", "program": "dft", "energy_above_hull_meV_per_atom": 149, "magnetic_order": "ferrimagnetic"}, "notes_on_the_results": {"notes": ["In 10²¹ V/m², Vzz comes out as +55.6 (asymmetry 0.94) at Pu1, −52.3 (asymmetry 0.77) at Pu2, −29.4 (asymmetry 0.90) at Pu3 and +58.9 (asymmetry 0.85) at Pu4. That isn't given as a value, since the f shell may be partly filled, and this calculation can't be relied on for which of its orbitals are filled.", "Where the asymmetry is near 1, Vzz's sign and axis say little.", "The remaining notes are on the crystal's structure and ground state.", "The crystal's relaxation began in space group Immm with 17 atoms in the primitive cell, and didn't keep that symmetry.", "The ground state's moments on plutonium are the spins alone, without the orbital moments that spin–orbit coupling brings. The real moments on plutonium, and their order, may be quite different, or they may vanish.", "The electrons with a U may settle in several states, and this is the lowest that a search found in this cell."]}, "run_times": {"this_property": ["r²SCAN+U single point with electric field gradients (17 atoms, 180 k-points, spin-polarised): 1.9 min on 16 vCPUs (Intel Xeon)."]}}